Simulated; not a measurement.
{"formula": "CuBS2", "space_group": "I-42d", "property": "point defect", "of": {"defect": "B vacancy"}, "method": {"name": "HSE06 supercell at one k-point, with the atoms held where r²SCAN left them after a search in PBEsol, and corrected for its size", "program": "VASP 6.6.1, with our DFT code for the band gap and the permittivities, and pydefect 0.10.1 for the correction", "known_error": "This sort of defect wasn't checked systematically, but donors' levels deeper than 0.1 eV were 0.3 eV from measured ones on average, and anion vacancies' 0.5 eV."}, "notes": ["Charges from +3 to −3 were calculated, in a supercell of 64 atoms whose images lie 10.0 Å apart. There, at one mean-value k-point, away from Γ, VASP relaxed 39 defect structures with PBEsol, and then, with r²SCAN, the best at each charge that the defect held. A relaxation stops, often at its first step in the second functional, once it is predicted to gain under 4 meV more in the first or 8 meV in the second, and that gain is counted. One that runs out of steps may have up to 50 meV left. The size correction (after Kumagai and Oba) uses a static permittivity of 9.0 to 9.2 by axis.", "VASP then ran HSE06 on six of the defect's structures and on the perfect cell, with the atoms held. Those are the states that were stable in r²SCAN or might become so, and the hybrid hasn't tested any other charge. The valence-band top is the perfect cell's highest level, moved by r²SCAN's step from its k-point to the true top, and the gap of 2.8 eV is HSE06's by our DFT code.", "At a charge of −1 or above, the vacancy's holes can bond the anions around it in many ways. So further starting structures brought those anions together, or moved one towards the empty site. The most promising new structures, if any, were also relaxed in r²SCAN, and count where it finds them clearly lower. A still lower one isn't ruled out.", "Only the nearest neighbours are listed, so longer bonds may be left out.", "The remaining notes are on the crystal's structure and ground state.", "r²SCAN puts Cu's and Ag's filled d levels too high, so such a compound's gap is typically 0.6 to 1.1 eV too narrow, and can close."], "caution": "Some of these results are doubtful; see the notes after them.", "values": {"host_band_gap_eV": 2.77, "stable_charges": null, "transition_levels": [{"charges": "+1/0", "above_valence_band_eV": 0.48, "below_conduction_band_eV": 2.28}, {"charges": "0/-2", "above_valence_band_eV": null, "below_conduction_band_eV": null}, {"charges": "-2/-3", "above_valence_band_eV": null, "below_conduction_band_eV": null}]}, "structure": {"cell": {"a": 4.988, "c": 9.042}, "sites": [["Cu", "4a", 0, 0, 0], ["B", "4b", 0, 0, 0.5], ["S", "8d", 0.303, 0.25, 0.125]], "relaxed_in": "r²SCAN", "starting_structure": "a calculated one from the Materials Project"}, "ground_state": {"method": "r²SCAN", "program": "our DFT code", "energy_above_hull_meV_per_atom": 0, "magnetic_order": "none"}, "notes_on_the_results": {"notes": ["The study in r²SCAN has these doubts. The closed shell at a charge of −1 came out unstable beside a stable open one, from whose structure it wasn't started. So a lower form or spin of it may have been missed, and its energy and levels aren't settled. The hybrid ran only on its structures, so a level beside a charge of −1 isn't settled here either.", "A carrier is widely spread in the hybrid. In so small a cell its exchange with itself and the size correction then make its level too deep, so that isn't settled. In our tests such acceptors came out 0.15 to 0.35 eV deeper than measured.", "As the Fermi level rises through the gap, the defect's charge seems to go from +1 to 0, then −2, then −3. (+1/0) lies 0.48 eV above the valence-band top and 2.28 eV below the conduction-band bottom. (0/−2) isn't settled, and came out 0.54 eV above the valence-band top and 2.23 eV below the conduction-band bottom. It takes more than one electron at once (negative U), and there the charge −1 lies 0.28 eV higher. (−2/−3) isn't settled, and came out 1.34 eV above the valence-band top and 1.43 eV below the conduction-band bottom.", "Counting from the valence-band top, the study from r²SCAN's energies, in the same gap, has (+1/0) at 0.28 eV; (0/−2) at 0.91 eV; (−2/−3) at 1.03 eV. Not all of that study's levels are settled.", "At a charge of −3, its 4 nearest S (at first 1.95 Å away) move about 0.05 Å outwards. At a charge of −2, with one unpaired electron, its 4 nearest S (at first 1.95 Å away) move about 0.05 Å outwards. At a charge of 0, with one unpaired electron and 59% of the atoms' spin on two S and one Cu, its 4 nearest S (at first 1.95 Å away) move by up to 0.1 Å outwards and 0.5 Å inwards, and two S have formed a bond of 2.18 Å. At a charge of +1, one S atom nearby moves 1.2 Å towards the site, and then has 2 S at 2.18 to 2.22 Å and 1 Cu at 2.20 Å.", "At a charge of +1, HSE06 leaves a force of 1.0 eV/Å, net of any in the perfect cell, on an atom, so that state might gain up to some tenths of an eV by relaxing. At a charge of −2 a carrier has a wide orbital, which in so small a cell gains up to 0.15 eV too much by exchange with itself, so it may be bound that much less.", "HSE06 often makes so wide a gap too narrow, by a few tenths of an eV or, in the widest, by over 2 eV, so levels may lie further from one edge or both than is given, and one just inside the true gap may be missed."]}, "run_times": {"this_property": ["Our DFT code, r²SCAN single point (8 atoms, 75 k-points): 4 s on 4 vCPUs (AMD EPYC).", "Our DFT code, HSE06 single point with band energies (8 atoms, 75 k-points, bands at 2 k-points): 20 s on 16 vCPUs (AMD EPYC).", "Our DFT code, r²SCAN single point with band energies (8 atoms, 6×6×6 k-mesh, bands at 4 k-points): 6 s on 4 vCPUs (AMD EPYC).", "Our DFT code, r²SCAN DFPT Γ-point phonons, permittivity and Born charges with their ground state (8 atoms, 128 k-points, further k-points of its own for the field's response): 12 s on 16 vCPUs (AMD EPYC).", "pydefect, finite-size charge corrections, 47 runs: 2 to 4 s each on 4 vCPUs, summing to 2.1 min.", "Its runs, timed or not, include those on the perfect crystal, and the semilocal search for the defect's structures."]}}